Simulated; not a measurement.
{"material": "amorphous TiO₂ on monolayer MoS₂", "family": "amorphous insulators on monolayer channels", "design": {"channel": "MoS2", "host": "Ti", "guest": null, "share": 0.2, "nitrogen": 0}, "what": "one periodic stack of amorphous TiO₂ and monolayer MoS₂, with two interfaces", "formula": "Mo12Ti38H8O80S24", "method": "A stack is periodic, with one perfect trigonal prismatic sheet of 12 formula units between the two faces of a film of the insulator. The film was melted and quenched alone by the learned potential PET-MAD, with every mass set to 25 u, and four hydrogens on each face, which extra anions balance (two H₂O in an oxide). Restraints kept it within 21 Å, the anions apart, and each hydrogen on an anion near its face. That potential, with D3's dispersion, laid the sheet on the film and set the stack's height. Then r²SCAN+rVV10 relaxed its atoms for up to about eight steps at Γ, and r²SCAN at one other k-point lined up the sheet and the film's middle by the potentials at their atoms. The insulator's edges are medians over 6 cells of the glass alone, which PET-MAD quenched and r²SCAN relaxed. They are from PBE0 with 1/ε∞ of exact exchange, in one snapshot of PET-MAD's zero-point and 300 K vibrations. The sheet is cut from the 2H crystal, as r²SCAN+rVV10 relaxes that. Its edges are the free sheet's in HSE06, each moved as spin–orbit coupling moves r²SCAN's. The code is our DFT code, but for the crystal, the spin–orbit shifts and the glass's ε∞, which are VASP's.", "check_against_measurements": {"summary": "This method failed its check, against 20 barriers for holes by photoemission on MoS₂ and WS₂ of one or more layers. A change of insulator was 1.31 eV off (root mean square), where 0.5 was allowed and predicting no change gives 1.28. The values were 1.0 eV off, and the worst, one each of TiO₂ and ZnO, 2.5 eV. Three changes of channel on silica were 0.95 eV off, against 0.57. Six conduction edges by internal photoemission were from 0.4 eV too low to 1.4 eV too high. These figures are from before hydrogen was tethered to the anions in the melt. The channel's gap, which the barrier for electrons subtracts, is unchecked, as are the density, the permittivity and the bonds.", "properties": {}}, "caveats": ["The barriers rest on the dipoles of the film's faces, which the potential and the assumed amount of hydrogen set, and the standard errors leave that out. The potential feels no long-range field, and nothing keeps a film unpolarised. So a stack's barriers are for the film's middle, between faces whose own can differ by 2 eV. An insulator that is grown on a sheet may meet it quite differently, and its screening of the sheet's gap isn't included.", "A stack has a gap if r²SCAN gives it over 0.3 eV at its one k-point. The others are averaged in, and the mean is unsound if they are the majority.", "By our own rule, a cell is partly crystallised if its cations' strongest Bragg peak is over half a perfect crystal's. Glassy ones have 0.15 to 0.4 of it, and some lie between.", "The hybrid's gaps of these glasses can miss those of real films by about 2 eV either way. Silica's is 9.9 eV against a measured 8.9 (Afanas'ev and Stesmans, 2000).", "The quick quench leaves defects in some films, such as molecules of water, or silicon with under four anions."], "against_photoemission": "In this design's mean, the barrier for holes is within 0.1 eV of one group's measured value. In this design's estimate for four sheets, against channels of more than one layer, the barrier for holes is 2.46 eV above one group's measured value. Those two groups' measurements conflict by about 2.5 eV, once the calculated change with thickness is allowed for.", "this_stack": {"electron_barrier_ev": 0.434, "hole_barrier_ev": 2.139, "r2scan_gap_at_one_k_point_ev": 1.67}, "mean_of_all_stacks": {"electron_barrier_ev": 0.47, "hole_barrier_ev": 2.103, "percent_with_a_gap": 100.0}, "partly_crystallised": false, "strongest_bragg_peak_of_the_cations": 0.28, "closest_pair_across_without_hydrogen": {"atoms": "S–O", "angstrom": 2.97}, "hydrogens_on_no_anion": 0, "oxygens_with_two_or_more_hydrogens": 0, "quench_ps": 14.1, "structure_from_learned_potential": {"lattice_angstrom": [[11.0, 0.0, 0.0], [-5.5, 9.526, 0.0], [0.0, 0.0, 23.645]], "sites_fractional": [["Mo", 0.1726, 0.6769, 0.069], ["S", 0.8377, 0.3434, 0.0028], ["S", 0.8384, 0.3439, 0.1344], ["Mo", 0.338, 0.0098, 0.0701], ["S", 0.0053, 0.6767, 0.0036], ["S", 0.0051, 0.6763, 0.1338], ["Mo", 0.1717, 0.1778, 0.0693], ["S", 0.838, 0.8429, 0.0027], ["S", 0.8379, 0.8442, 0.1344], ["Mo", 0.3382, 0.5111, 0.0689], ["S", 0.0054, 0.1767, 0.0027], ["S", 0.0037, 0.1759, 0.1341], ["Mo", 0.5052, 0.8441, 0.0692], ["S", 0.1723, 0.511, 0.0028], ["S", 0.1716, 0.5102, 0.1344], ["Mo", 0.5044, 0.3442, 0.0695], ["S", 0.1735, 0.0128, 0.0045], ["S", 0.1706, 0.0108, 0.1354], ["Mo", 0.6711, 0.6775, 0.0689], ["S", 0.3383, 0.3444, 0.0034], ["S", 0.3377, 0.345, 0.135], ["Mo", 0.8378, 0.0098, 0.0683], ["S", 0.5049, 0.6779, 0.0032], ["S", 0.5049, 0.6774, 0.1348], ["Mo", 0.6725, 0.1767, 0.069], ["S", 0.3386, 0.8446, 0.004], ["S", 0.3382, 0.843, 0.1353], ["Mo", 0.8373, 0.5096, 0.0687], ["S", 0.5046, 0.176, 0.0045], ["S", 0.5061, 0.1779, 0.1352], ["Mo", 0.0048, 0.8439, 0.0689], ["S", 0.6697, 0.51, 0.0036], ["S", 0.6717, 0.5116, 0.1349], ["Mo", 0.005, 0.3435, 0.0685], ["S", 0.6711, 0.0103, 0.003], ["S", 0.6727, 0.0109, 0.1345], ["Ti", 0.5993, 0.3145, 0.6113], ["O", 0.9931, 0.0442, 0.388], ["O", 0.7166, 0.2624, 0.8531], ["Ti", 0.9134, 0.5305, 0.7053], ["Ti", 0.392, 0.9983, 0.6639], ["O", 0.9964, 0.7929, 0.2572], ["Ti", 0.7603, 0.9628, 0.7945], ["Ti", 0.9724, 0.0556, 0.6695], ["O", 0.7286, 0.9367, 0.323], ["O", 0.9358, 0.854, 0.5142], ["Ti", 0.1955, 0.7573, 0.5493], ["O", 0.6063, 0.9694, 0.8353], ["Ti", 0.25, 0.6541, 0.6965], ["O", 0.675, 0.758, 0.4276], ["O", 0.2606, 0.886, 0.4841], ["O", 0.8889, 0.1709, 0.6498], ["Ti", 0.1521, 0.1391, 0.4319], ["O", 0.0852, 0.8732, 0.896], ["O", 0.0283, 0.3558, 0.5483], ["O", 0.9736, 0.3744, 0.3587], ["O", 0.5525, 0.5454, 0.339], ["O", 0.8485, 0.7639, 0.3589], ["O", 0.4691, 0.3654, 0.6522], ["O", 0.1094, 0.2237, 0.7173], ["O", 0.5183, 0.4796, 0.4399], ["O", 0.8282, 0.5042, 0.7766], ["O", 0.689, 0.7021, 0.6298], ["O", 0.5738, 0.7929, 0.7651], ["O", 0.9313, 0.4384, 0.6409], ["O", 0.0105, 0.956, 0.7199], ["O", 0.1983, 0.6264, 0.6064], ["O", 0.6234, 0.616, 0.7285], ["O", 0.2422, 0.0544, 0.3975], ["O", 0.0142, 0.6397, 0.5267], ["O", 0.7631, 0.116, 0.541], ["Ti", 0.5919, 0.9463, 0.5569], ["Ti", 0.3758, 0.4804, 0.372], ["O", 0.5771, 0.4762, 0.8127], ["O", 0.2741, 0.6567, 0.5082], ["O", 0.6216, 0.7935, 0.5378], ["O", 0.521, 0.8906, 0.4777], ["O", 0.6678, 0.2231, 0.3799], ["O", 0.7543, 0.3717, 0.5593], ["O", 0.2485, 0.8171, 0.6765], ["O", 0.3098, 0.8196, 0.8697], ["O", 0.7803, 0.9498, 0.7115], ["O", 0.8229, 0.5611, 0.8906], ["Ti", 0.2294, 0.9189, 0.8457], ["Ti", 0.809, 0.9197, 0.3866], ["O", 0.4352, 0.9485, 0.3802], ["O", 0.7632, 0.144, 0.7589], ["Ti", 0.9623, 0.7007, 0.3235], ["O", 0.3155, 0.7171, 0.7671], ["O", 0.616, 0.9156, 0.6333], ["O", 0.5216, 0.0229, 0.7175], ["O", 0.1106, 0.7586, 0.3727], ["Ti", 0.5253, 0.4733, 0.5148], ["Ti", 0.3707, 0.0712, 0.5312], ["O", 0.7719, 0.0667, 0.4302], ["Ti", 0.448, 0.7003, 0.4783], ["O", 0.4933, 0.3103, 0.5406], ["Ti", 0.8949, 0.1961, 0.4845], ["Ti", 0.5836, 0.0593, 0.4236], ["Ti", 0.8687, 0.2942, 0.5997], ["O", 0.1315, 0.8268, 0.7845], ["O", 0.3955, 0.5287, 0.531], ["O", 0.1441, 0.1322, 0.6232], ["Ti", 0.8455, 0.5034, 0.5035], ["O", 0.5152, 0.1197, 0.4816], ["Ti", 0.0689, 0.9961, 0.5535], ["O", 0.9403, 0.0875, 0.818], ["O", 0.021, 0.1391, 0.4919], ["Ti", 0.1187, 0.198, 0.7956], ["Ti", 0.0871, 0.439, 0.2993], ["Ti", 0.4123, 0.2416, 0.8133], ["O", 0.971, 0.7041, 0.6831], ["Ti", 0.7688, 0.7724, 0.5627], ["Ti", 0.6126, 0.1329, 0.802], ["O", 0.7168, 0.5867, 0.5324], ["O", 0.7614, 0.8109, 0.831], ["O", 0.7816, 0.5201, 0.4323], ["O", 0.2185, 0.114, 0.8248], ["O", 0.3664, 0.3237, 0.748], ["O", 0.4543, 0.6423, 0.8518], ["O", 0.5727, 0.275, 0.7672], ["O", 0.1722, 0.912, 0.5781], ["Ti", 0.2145, 0.4925, 0.5674], ["Ti", 0.5698, 0.4284, 0.7231], ["O", 0.5047, 0.3081, 0.8844], ["Ti", 0.6012, 0.7536, 0.683], ["O", 0.0006, 0.3112, 0.2439], ["O", 0.8788, 0.3657, 0.4629], ["O", 0.6729, 0.1917, 0.6345], ["Ti", 0.6025, 0.6594, 0.8078], ["Ti", 0.7057, 0.0768, 0.6855], ["O", 0.3855, 0.6292, 0.4092], ["O", 0.2447, 0.4077, 0.6281], ["O", 0.0792, 0.5335, 0.7232], ["Ti", 0.2584, 0.9038, 0.4066], ["O", 0.4312, 0.1366, 0.6071], ["O", 0.0989, 0.6116, 0.2794], ["Ti", 0.7206, 0.4315, 0.838], ["O", 0.4136, 0.9209, 0.5745], ["O", 0.4174, 0.6573, 0.6737], ["O", 0.7075, 0.4324, 0.6735], ["O", 0.9045, 0.943, 0.6034], ["O", 0.2315, 0.1117, 0.5058], ["Ti", 0.43, 0.7846, 0.8256], ["O", 0.8332, 0.5146, 0.3288], ["O", 0.2841, 0.0524, 0.6994], ["O", 0.4183, 0.0714, 0.8269], ["Ti", 0.6842, 0.6098, 0.3938], ["Ti", 0.2696, 0.281, 0.6679], ["O", 0.248, 0.3144, 0.4081], ["Ti", 0.8223, 0.3891, 0.3856], ["Ti", 0.1141, 0.8707, 0.7139], ["O", 0.262, 0.4681, 0.3132], ["O", 0.1886, 0.3554, 0.8363], ["H", 0.6424, 0.8609, 0.3083], ["H", 0.0222, 0.7607, 0.2238], ["H", 0.192, 0.6921, 0.282], ["H", 0.9139, 0.2236, 0.2473], ["H", 0.9062, 0.6522, 0.886], ["H", 0.2691, 0.4492, 0.8384], ["H", 0.0255, 0.9129, 0.8893], ["H", 0.4974, 0.2322, 0.9076]]}, "structure_after_r2scan": {"lattice_angstrom": [[11.0, 0.0, 0.0], [-5.5, 9.526, 0.0], [0.0, 0.0, 23.645]], "sites_fractional": [["Mo", 0.1888, 0.6746, 0.0711], ["S", 0.8547, 0.3416, 0.0047], ["S", 0.8545, 0.3415, 0.137], ["Mo", 0.3548, 0.0079, 0.0722], ["S", 0.0219, 0.6747, 0.0051], ["S", 0.0218, 0.6739, 0.1364], ["Mo", 0.1885, 0.1756, 0.0719], ["S", 0.8548, 0.8409, 0.005], ["S", 0.8555, 0.8422, 0.1371], ["Mo", 0.3549, 0.5085, 0.0717], ["S", 0.0222, 0.175, 0.005], ["S", 0.0207, 0.1743, 0.1369], ["Mo", 0.5219, 0.8419, 0.0716], ["S", 0.1887, 0.5082, 0.0052], ["S", 0.1874, 0.5076, 0.1376], ["Mo", 0.5209, 0.3417, 0.0722], ["S", 0.1902, 0.0104, 0.0063], ["S", 0.1878, 0.0083, 0.1378], ["Mo", 0.6881, 0.6748, 0.0716], ["S", 0.3548, 0.3421, 0.0058], ["S", 0.3545, 0.3422, 0.1381], ["Mo", 0.8549, 0.0081, 0.0709], ["S", 0.5215, 0.6751, 0.0055], ["S", 0.5219, 0.6752, 0.1377], ["Mo", 0.6888, 0.175, 0.0711], ["S", 0.3553, 0.8421, 0.0058], ["S", 0.3547, 0.8407, 0.1379], ["Mo", 0.8541, 0.5076, 0.0709], ["S", 0.5207, 0.1745, 0.0061], ["S", 0.5224, 0.1749, 0.1377], ["Mo", 0.0221, 0.8419, 0.0711], ["S", 0.6859, 0.5071, 0.0059], ["S", 0.6888, 0.5086, 0.1378], ["Mo", 0.0212, 0.3415, 0.0711], ["S", 0.6879, 0.0079, 0.005], ["S", 0.6891, 0.009, 0.1374], ["Ti", 0.5962, 0.3146, 0.6108], ["O", 0.9929, 0.0474, 0.3867], ["O", 0.7133, 0.2636, 0.8517], ["Ti", 0.9099, 0.5287, 0.7058], ["Ti", 0.3842, 0.0012, 0.6637], ["O", 0.0046, 0.7885, 0.2523], ["Ti", 0.7521, 0.9611, 0.7946], ["Ti", 0.9696, 0.0568, 0.6684], ["O", 0.72, 0.9364, 0.322], ["O", 0.9336, 0.8515, 0.5143], ["Ti", 0.1966, 0.7624, 0.5506], ["O", 0.5969, 0.9681, 0.8351], ["Ti", 0.2468, 0.6569, 0.6947], ["O", 0.6896, 0.7565, 0.4239], ["O", 0.2564, 0.8836, 0.4824], ["O", 0.8835, 0.1696, 0.6504], ["Ti", 0.1514, 0.1397, 0.4303], ["O", 0.0777, 0.8759, 0.8949], ["O", 0.0286, 0.3565, 0.5491], ["O", 0.9728, 0.3875, 0.3602], ["O", 0.5506, 0.5473, 0.3352], ["O", 0.8512, 0.7701, 0.3505], ["O", 0.4673, 0.3612, 0.6532], ["O", 0.106, 0.2187, 0.7176], ["O", 0.523, 0.4794, 0.4352], ["O", 0.8141, 0.5013, 0.7746], ["O", 0.6891, 0.7036, 0.6302], ["O", 0.5685, 0.7925, 0.7648], ["O", 0.9312, 0.4374, 0.6418], ["O", 0.9986, 0.9475, 0.7168], ["O", 0.2007, 0.6272, 0.6067], ["O", 0.6225, 0.6174, 0.7293], ["O", 0.2408, 0.0527, 0.3968], ["O", 0.0146, 0.6412, 0.5297], ["O", 0.7612, 0.1166, 0.5405], ["Ti", 0.5893, 0.9469, 0.5562], ["Ti", 0.3785, 0.4838, 0.3713], ["O", 0.5711, 0.4742, 0.8128], ["O", 0.2704, 0.656, 0.5081], ["O", 0.6159, 0.7898, 0.5375], ["O", 0.5238, 0.8926, 0.4769], ["O", 0.6652, 0.2276, 0.3815], ["O", 0.7533, 0.3726, 0.5605], ["O", 0.2409, 0.8194, 0.6725], ["O", 0.3011, 0.8178, 0.8695], ["O", 0.7738, 0.9491, 0.7118], ["O", 0.8229, 0.5661, 0.8898], ["Ti", 0.2244, 0.9197, 0.8464], ["Ti", 0.8103, 0.9123, 0.3814], ["O", 0.4347, 0.949, 0.3797], ["O", 0.7546, 0.1422, 0.7583], ["Ti", 0.9642, 0.6969, 0.319], ["O", 0.3165, 0.7361, 0.7635], ["O", 0.6121, 0.9137, 0.6327], ["O", 0.5141, 0.0225, 0.7165], ["O", 0.1057, 0.7564, 0.3708], ["Ti", 0.5251, 0.4729, 0.5103], ["Ti", 0.3675, 0.0736, 0.5298], ["O", 0.772, 0.0712, 0.4297], ["Ti", 0.4425, 0.6997, 0.4795], ["O", 0.4925, 0.3109, 0.5386], ["Ti", 0.8916, 0.1938, 0.4831], ["Ti", 0.5826, 0.0594, 0.4233], ["Ti", 0.868, 0.2943, 0.5997], ["O", 0.1276, 0.8297, 0.784], ["O", 0.3925, 0.5248, 0.5283], ["O", 0.1408, 0.1329, 0.6229], ["Ti", 0.8456, 0.5069, 0.5061], ["O", 0.5128, 0.1192, 0.481], ["Ti", 0.0629, 0.9998, 0.5513], ["O", 0.933, 0.0862, 0.817], ["O", 0.018, 0.1352, 0.4923], ["Ti", 0.1114, 0.2046, 0.7969], ["Ti", 0.082, 0.4377, 0.2997], ["Ti", 0.4082, 0.2466, 0.8135], ["O", 0.9662, 0.7004, 0.6821], ["Ti", 0.7655, 0.7718, 0.5629], ["Ti", 0.6056, 0.1327, 0.8016], ["O", 0.7127, 0.5858, 0.5331], ["O", 0.7513, 0.8096, 0.8325], ["O", 0.7837, 0.5246, 0.4355], ["O", 0.2143, 0.1257, 0.8252], ["O", 0.3663, 0.3297, 0.7478], ["O", 0.4408, 0.6375, 0.8491], ["O", 0.5636, 0.2711, 0.7658], ["O", 0.1723, 0.917, 0.5759], ["Ti", 0.2146, 0.4915, 0.5674], ["Ti", 0.5729, 0.4302, 0.7238], ["O", 0.5078, 0.3105, 0.8844], ["Ti", 0.5994, 0.7544, 0.6835], ["O", 0.9994, 0.2959, 0.2501], ["O", 0.8748, 0.3661, 0.4648], ["O", 0.6688, 0.1911, 0.6337], ["Ti", 0.5947, 0.6579, 0.8078], ["Ti", 0.6982, 0.0743, 0.6851], ["O", 0.3934, 0.6343, 0.4094], ["O", 0.2454, 0.4079, 0.6287], ["O", 0.0791, 0.5367, 0.7244], ["Ti", 0.2565, 0.9015, 0.4053], ["O", 0.4261, 0.1362, 0.6059], ["O", 0.0596, 0.5909, 0.2763], ["Ti", 0.7162, 0.4329, 0.8398], ["O", 0.4109, 0.9203, 0.5725], ["O", 0.4145, 0.6571, 0.6751], ["O", 0.7067, 0.434, 0.6719], ["O", 0.8993, 0.9481, 0.6009], ["O", 0.2293, 0.113, 0.5039], ["Ti", 0.4219, 0.785, 0.8247], ["O", 0.8114, 0.5213, 0.3346], ["O", 0.2763, 0.0546, 0.6997], ["O", 0.4096, 0.0729, 0.8266], ["Ti", 0.6931, 0.6061, 0.3855], ["Ti", 0.2685, 0.2802, 0.6689], ["O", 0.249, 0.3166, 0.408], ["Ti", 0.8184, 0.3927, 0.389], ["Ti", 0.1072, 0.8682, 0.7132], ["O", 0.2592, 0.4759, 0.3154], ["O", 0.175, 0.3671, 0.8334], ["H", 0.6248, 0.868, 0.3117], ["H", 0.9575, 0.8283, 0.2316], ["H", 0.0828, 0.6335, 0.239], ["H", 0.9136, 0.2077, 0.2552], ["H", 0.9045, 0.6598, 0.8864], ["H", 0.2619, 0.456, 0.8382], ["H", 0.0217, 0.9208, 0.8913], ["H", 0.5004, 0.2369, 0.9093]]}, "definitions": "The barrier for holes is the channel's valence edge less the insulator's, and that for electrons is the insulator's conduction edge less the channel's. By our own rule, the glass's valence edge passes over one filled level for every 20 anions, which in oxides usually puts it 0.2 to 0.7 eV under the highest, and with nitrogen can put it further. Its conduction edge passes over up to as many empty levels that are spread over fewer than ten atoms.", "run_times": ["r²SCAN and HSE06 on the channel in our DFT code, 2 runs (3 to 12 atoms): 8 to 30 s each on 16 vCPUs (AMD EPYC, Intel Xeon).", "melt, quench and vibrations of the glass with PET-MAD, 6 runs (105 atoms): 1,273 to 3,228 s each on 4 vCPUs (AMD EPYC, Intel Xeon).", "r²SCAN relaxation of the glass in our DFT code, 6 runs (105 atoms): 143 to 1,404 s each on 16 vCPUs (AMD EPYC, Intel Xeon).", "levels of the glass in our DFT code, once with HSE06 and twice with dielectric-dependent PBE0, 6 runs (105 atoms): 282 to 732 s each on 16 vCPUs (AMD EPYC).", "melt and quench of the film with PET-MAD, 16 runs (126 atoms): 887 to 2,590 s each on 4 vCPUs (AMD EPYC, Intel Xeon).", "relaxation of the sheet on the film with PET-MAD and D3, 16 runs (162 atoms): 304 to 731 s each on 4 vCPUs (AMD EPYC, Intel Xeon).", "r²SCAN+rVV10 relaxation of the stack in our DFT code, 16 runs (162 atoms): 61 to 125 s each on 16 vCPUs (AMD EPYC, Intel Xeon)."]}